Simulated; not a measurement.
{"formula": "SrVO3", "space_group": "P-1", "property": "a calculation that gave no result", "of": {"calculation": "magnetocrystalline anisotropy", "settings": {"functional": "r2SCAN", "self-consistent": false}}, "method": {"name": "magnetocrystalline anisotropy, for the crystal as relaxed in r²SCAN+U (U = 1 eV on V)", "program": "dft"}, "notes": ["The remaining notes are on the crystal's structure and ground state.", "r²SCAN+U can choose the wrong magnetic order, or give one to a crystal that really has none.", "A U can give moments to a compound with one d electron that really has none, as it does the metal SrVO₃, and VO₂, whose ions really pair."], "caution": "The crystal's structure or ground state is in some doubt; see the notes after the results.", "structure": {"cell": {"a": 5.158, "b": 5.398, "c": 5.732, "alpha": 112.85, "beta": 99.1, "gamma": 91.74}, "sites": [["Sr", "2i", 0.2283, 0.331, 0.1823], ["V", "2i", 0.2568, 0.9654, 0.5841], ["O", "2i", 0.0071, 0.7716, 0.2935], ["O", "2i", 0.2575, 0.8563, 0.8266], ["O", "2i", 0.4653, 0.2469, 0.5717]], "relaxed_in": "r²SCAN+U (U = 1 eV on V)", "starting_structure": "a calculated one from the Alexandria database"}, "ground_state": {"method": "r²SCAN+U", "program": "dft", "energy_above_hull_meV_per_atom": 80, "magnetic_order": "antiferromagnetic"}, "notes_on_the_results": {"notes": ["The anisotropy is not settled, since second variation couldn't be solved, and self-consistent runs alone aren't made for an order of so low a symmetry. The finest k-mesh has 40 points, with a smearing of 0.05 eV.", "The remaining notes are on the crystal's structure and ground state.", "The crystal lies 80 meV per atom above another structure of this formula, one built by analogy with a form of CaVO₃, in space group Cmmm.", "Another structure of this formula, a measured one (COD 1512117) in space group Pm-3m, lies 68 meV per atom below the crystal.", "Against the structure on which the magnetic orders were first compared, the lowest one's relaxation strains the crystal by up to 1.4% and shifts atoms by up to 0.05 Å."]}, "run_times": {"this_calculation": ["r²SCAN single point with force-theorem magnetic anisotropy, stopped by an error (20 atoms, 40 k-points, spin-polarised): 36 s on 16 vCPUs (AMD EPYC).", "r²SCAN single point (20 atoms, 40 k-points, spin-polarised): 15 s on 16 vCPUs (AMD EPYC).", "pymatgen, Ewald sums of magnetic dipoles: 1 s on 4 vCPUs (AMD EPYC).", "Together these used 14 vCPU-minutes."]}}